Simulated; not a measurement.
{"formula": "Ca2Pt3ZnGa4", "space_group": "P-4m2", "property": "Bader charges", "method": {"name": "r²SCAN, with Bader's analysis of the density", "program": "our DFT code", "known_error": "In our tests on over 100 crystals, our DFT code's and VASP's mean charges of an element differed by 0.01 e in the median, and by about 0.3 e at most, in perchlorates, where our DFT code's match a calculation with all the electrons."}, "notes": ["Sites are numbered by element in the order of the structure's list, and are given only where an element's atoms differ by 0.05 e or more.", "A Bader charge is not an oxidation state: in a salt it's usually smaller, and in an alloy it also counts how the atoms share the space.", "Our own script averages the atoms' charges, and gives any maximum of the density on a bond between two like atoms of a non-metal or metalloid to those atoms.", "Electrons between the atoms, as in an electride, count as an atom's unless the density has a maximum there.", "The values leave out spin–orbit coupling."], "values": {"mean_charges_e": {"Ca": 1.45, "Pt": -1.44, "Zn": 0.06, "Ga": 0.34}, "charges_of_unlike_sites_e": {"Pt1": -1.25, "Pt2": -1.53, "Ga1": 0.55, "Ga2": 0.54, "Ga3": 0.14}, "mean_basin_volumes_Å3": {"Ca": 13.7, "Pt": 26.9, "Zn": 16.1, "Ga": 15.8}}, "structure": {"cell": {"a": 4.174, "c": 10.751}, "sites": [["Ca", "2g", 0, 0.5, 0.2509], ["Pt", "1a", 0, 0, 0], ["Pt", "2g", 0, 0.5, 0.634], ["Zn", "1b", 0.5, 0.5, 0], ["Ga", "1c", 0.5, 0.5, 0.5], ["Ga", "1d", 0, 0, 0.5], ["Ga", "2g", 0, 0.5, 0.8654]], "relaxed_in": "r²SCAN", "starting_structure": "a calculated one from the Alexandria database"}, "ground_state": {"method": "r²SCAN", "program": "our DFT code", "energy_above_hull_meV_per_atom": 25, "magnetic_order": "none"}, "run_times": {"this_property": ["Our DFT code, r²SCAN single point with Bader charges (10 atoms, 486 k-points): 44 s on 4 vCPUs (AMD EPYC)."]}}